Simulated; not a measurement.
{"series": "Loss of Cl from M(SiH3)Cl2 as a radical, in the gas", "what_changes": "the central atom, M", "about": "These values are gathered from the members' own records, and the series may have further members that aren't given here. A pair of members is compared in the methods that have both. The methods disagree on it if two put it in opposite orders, each by more than any stated margin, and it's otherwise too close to tell if one is within that margin. Signs are counted likewise. A percentage is null where the mean size is within the margin. Agreement between methods doesn't show that they're right.", "quantities": [{"quantity": "the reaction's enthalpy at 298 K, in kJ/mol", "methods_and_checks": ["Single points, in Gaussian bases, on PBE0-D3(BJ) structures, with shared vibrational and spin–orbit terms. CCSD(T) is in a triple-zeta basis, with MP2's correction to quadruple zeta. A member may never have been made. The check that follows covers only the members that are marked as within it. On 36 measured main-group bond enthalpies (nearly all to H, halogens or alkyls, and none of them to Ga or In), ωB97M-V is off by a mean of 10 kJ/mol (3.1%), and passes the marks that were set beforehand."], "members": [{"member": "B(SiH3)Cl2", "ωB97M-V": 499.0, "PBE0-D3(BJ)": 487.4, "r²SCAN-D4": 481.5, "ωB97M(2)": 495.5, "CCSD(T)": 486.2}, {"member": "Al(SiH3)Cl2", "ωB97M-V": 490.6, "PBE0-D3(BJ)": 473.6, "r²SCAN-D4": 478.8, "ωB97M(2)": 486.6, "CCSD(T)": 483.2}, {"member": "Ga(SiH3)Cl2", "ωB97M-V": 416.0, "PBE0-D3(BJ)": 410.6, "r²SCAN-D4": 412.6, "ωB97M(2)": 419.9, "CCSD(T)": 416.4}, {"member": "In(SiH3)Cl2", "ωB97M-V": 386.5, "PBE0-D3(BJ)": 375.9, "r²SCAN-D4": 377.0, "ωB97M(2)": 384.5, "CCSD(T)": 375.6}], "agreement": {"margin": 4.0, "all methods": {"on_each_member's_sign": {"agree": 4, "disagree": 0}, "on_each_pair's_order": {"agree": 5, "disagree": 0, "too_close_to_tell": 1}}, "PBE0-D3(BJ) against ωB97M-V": {"on_each_member's_sign": {"agree": 4, "disagree": 0}, "on_each_pair's_order": {"agree": 6, "disagree": 0}, "mean_difference": -11.2, "mean_absolute_difference_as_percent_of_the_mean_size": 2.5, "mean_absolute_difference_in_changes_between_members_as_percent_of_their_mean_size": 8.7}, "r²SCAN-D4 against ωB97M-V": {"on_each_member's_sign": {"agree": 4, "disagree": 0}, "on_each_pair's_order": {"agree": 5, "disagree": 0, "too_close_to_tell": 1}, "mean_difference": -10.5, "mean_absolute_difference_as_percent_of_the_mean_size": 2.4, "mean_absolute_difference_in_changes_between_members_as_percent_of_their_mean_size": 10.8}, "ωB97M(2) against ωB97M-V": {"on_each_member's_sign": {"agree": 4, "disagree": 0}, "on_each_pair's_order": {"agree": 6, "disagree": 0}, "mean_difference": -1.4, "mean_absolute_difference_as_percent_of_the_mean_size": 0.7, "mean_absolute_difference_in_changes_between_members_as_percent_of_their_mean_size": 6.1}, "CCSD(T) against ωB97M-V": {"on_each_member's_sign": {"agree": 4, "disagree": 0}, "on_each_pair's_order": {"agree": 5, "disagree": 0, "too_close_to_tell": 1}, "mean_difference": -7.68, "mean_absolute_difference_as_percent_of_the_mean_size": 1.8, "mean_absolute_difference_in_changes_between_members_as_percent_of_their_mean_size": 10.5}}}, {"quantity": "the length of the bond that breaks, in Å", "methods_and_checks": ["Relaxed in PBE0-D3(BJ), in the DFT code. On 33 measured gas-phase bond lengths, PBE0-D3(BJ) is off by a mean of 0.009 Å (0.5%), and passes the marks that were set beforehand."], "members": [{"member": "B(SiH3)Cl2", "PBE0-D3(BJ)": 1.744}, {"member": "Al(SiH3)Cl2", "PBE0-D3(BJ)": 2.091}, {"member": "Ga(SiH3)Cl2", "PBE0-D3(BJ)": 2.136}, {"member": "In(SiH3)Cl2", "PBE0-D3(BJ)": 2.328}]}]}